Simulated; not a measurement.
{"formula": "BP", "space_group": "F-43m", "property": "the optical frequencies, with the atoms that move in each", "method": {"name": "lattice dynamics at Γ, starting from the crystal as relaxed in BLYP", "program": "our DFT code", "run_in": "BLYP", "as_run": ["Our DFT code calculated the vibrations at Γ by perturbation theory in BLYP, for the relaxed crystal."], "in_general": "The harmonic frequencies at the zone centre of the primitive cell are calculated in the ground state's own method and magnetic order, for a metal or an insulator. They leave out the longitudinal shift, anharmonicity and the rest of the zone, so they can't show that a crystal is stable. Against 15 or more crystals' measurements, r²SCAN's and HSE06's highest frequency was typically 2 or 3% off, more if soft. Our DFT code gives the force constants, or VASP the forces on displaced atoms, from which our own scripts take them. The scripts impose the crystal's symmetry and the acoustic sum rule, and find the modes."}, "notes": ["Our DFT code calculated the vibrations at Γ by perturbation theory in BLYP, for the relaxed crystal."], "structure": {"cell": {"a": 4.596}, "sites": [["B", "4a", 0, 0, 0], ["P", "4c", 0.25, 0.25, 0.25]], "relaxed_in": "BLYP", "starting_structure": "a measured one from the Crystallography Open Database"}, "values": {"lowest_optical_vibration_at_Γ_in_cm⁻¹": 775, "highest_vibration_at_Γ_without_the_longitudinal_shift_in_cm⁻¹": 775}, "notes_on_the_results": {"notes": ["Optical vibrations at Γ in cm⁻¹: 775 (×3). Its kinetic energy is 74% B and 26% P. In a polar crystal these are the transverse frequencies.", "Each element's frequency in cm⁻¹, if one of its atoms moved in every primitive cell, all in step, with the other atoms held, as a root mean square over sites and directions: B 667 and P 394. That leaves out the forces between an atom and its own copies, the nearest 3.2 Å away, so an atom that moved alone could be far faster. The root mean square of all the frequencies at Γ, with the three acoustic ones as zero, is 548 cm⁻¹."]}, "run_times": {"this_calculation": ["Our DFT code, BLYP DFPT Γ-point phonons with their ground state (2 atoms, 7×7×7 k-mesh): 1 s on 4 vCPUs (Intel Xeon)."]}}